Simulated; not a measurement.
{"formula": "Cs2Rb2HgSb2", "space_group": "R-3m", "property": "band gap", "method": {"name": "HSE06, without phonons or spin–orbit coupling, but for the values that name the coupling", "program": "dft", "known_error": "In our tests on 150 semiconductors to which it gave 1 to 4 eV, HSE06 missed the measured gap by 0.3 eV on average, and was up to about 1 eV too narrow in ionic ones."}, "notes": ["The change that spin–orbit coupling makes to the gap is from HSE06 made self-consistent with it.", "Coordinates of k are in the reciprocal axes of the conventional cell."], "structure": {"cell": {"a": 6.37, "c": 30.12}, "sites": [["Cs", "6c", 0, 0, 0.3763], ["Rb", "6c", 0, 0, 0.2081], ["Hg", "3a", 0, 0, 0], ["Sb", "6c", 0, 0, 0.0884]], "relaxed_in": "r²SCAN+rVV10", "starting_structure": "a calculated one from the Open Quantum Materials Database"}, "values": {"band_gap_eV": 1.48, "gap_type": "indirect", "valence_top_at": "zone-boundary point k = (0, 0.5, 1)", "conduction_bottom_at": "Γ", "least_direct_gap_eV": 1.62, "least_direct_gap_at": "Γ", "band_gap_with_spin_orbit_eV": 1.45, "gap_type_with_spin_orbit": "direct, or nearly so", "least_direct_gap_with_spin_orbit_eV": 1.45}, "ground_state": {"method": "r²SCAN+rVV10", "program": "dft", "energy_above_hull_meV_per_atom": 1, "band_gap_eV": 1.16, "band_gap_with_spin_orbit_eV": 1.13, "magnetic_order": "none"}, "run_times": {"this_property": ["HSE06 single point with band energies, 2 runs (7 atoms): 12 s (16 k-points, bands at 1 k-point) and 29 s (49 k-points, bands at 4 k-points) on 16 vCPUs (Intel Xeon).", "HSE06+SOC single point with band energies (7 atoms, 16 k-points, bands at 1 k-point): 71 s on 16 vCPUs (Intel Xeon).", "Together these used 30 vCPU-minutes."]}}